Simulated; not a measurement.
{"formula": "Ta6O13(TeO3)2", "space_group": "P6_3/m", "property": "band gap under pressure", "method": {"name": "r²SCAN+rVV10, from cells of slightly less and more volume with the shape and atoms relaxed, at 0 K", "program": "dft", "known_error": "In our tests of r²SCAN on nine mostly stiff crystals without moments, the gap's dE/d ln V was on average 1.0 eV from the measured one and its dE/dP 7 meV per GPa, though a soft crystal's error per GPa can be many times that."}, "notes": ["Its molecules, chains or layers are only weakly bound to one another, so the modulus, and any slope per GPa, is rough.", "The slopes leave out spin–orbit coupling, which can change them.", "The remaining notes are on the crystal's structure and ground state.", "In a wide-gap oxide of Ti, V, Nb, Ta, Mo or W, the gap in r²SCAN+rVV10 is typically 0 to 15% below the measured edge of absorption, by our tests."], "caution": "Some of these results are doubtful; see the notes after them.", "values": {"gap_slope_with_pressure_meV_per_GPa": -8.6, "gap_slope_with_log_volume_eV": 0.94, "least_direct_gap_slope_with_log_volume_eV": 2.11, "hydrostatic_bulk_modulus_GPa": 109}, "structure": {"cell": {"a": 6.228, "c": 20.575}, "sites": [["Ta", "12i", 0.0015, 0.3615, 0.1588], ["Te", "4f", "1/3", "2/3", 0.5123], ["O", "4f", "1/3", "2/3", 0.1384], ["O", "4f", "1/3", "2/3", 0.6672], ["O", "6h", 0.036, 0.415, 0.25], ["O", "12i", 0.0007, 0.7536, 0.1567], ["O", "12i", 0.057, 0.6324, 0.561]], "relaxed_in": "r²SCAN+rVV10", "starting_structure": "a guess, made by putting other elements into another crystal's structure, and relaxing or resizing it with learned potentials"}, "ground_state": {"method": "r²SCAN+rVV10", "program": "dft", "energy_above_hull_meV_per_atom": 0, "band_gap_eV": 3.47, "band_gap_with_spin_orbit_eV": 3.42, "magnetic_order": "none"}, "notes_on_the_results": {"notes": ["With 2% less and more volume (steps of 0.02 in ln V), and the shape and atoms relaxed, the pressure changes by +2.48 and −1.87 GPa, which is a bulk modulus of 109 GPa. Each 1% of volume changes a by 0.21% and c by 0.59%.", "The r²SCAN+rVV10 gap changes by −18 meV when squeezed and by +19 meV when stretched, so dE/d ln V is 0.94 eV and dE/dP is −8.6 meV per GPa.", "The least direct gap changes by −45 meV when squeezed and by +39 meV when stretched, so its dE/d ln V is 2.11 eV and its dE/dP is −19.4 meV per GPa.", "In this method a strain lowers the structure's energy, so it is mechanically unstable, and these results are for it with its symmetry kept.", "A slope of under 1 eV in the volume is within the method's error, so even its sign is unsure."]}, "run_times": {"this_property": ["r²SCAN+rVV10 relaxation in a fixed cell, 7 runs (54 atoms, 72 k-points): from 39 s (1 step) to 2.1 min (4 steps) on 16 vCPUs, summing to 9.6 min.", "r²SCAN+rVV10 single point with band energies, 3 runs (54 atoms, 32 k-points): from 15 s (bands at 25 k-points) to 57 s (bands at 26 k-points) on 16 vCPUs, summing to 1.7 min.", "Together these used 3.0 vCPU-hours."]}}